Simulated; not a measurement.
{"formula": "WS2", "space_group": "P6_3/mmc", "property": "point defect", "of": {"defect": "Ta on W's site"}, "method": {"name": "DD-RSH-CAM supercell at one k-point, with the atoms held where r²SCAN+rVV10 left them after a search in PBEsol, and corrected for its size", "program": "VASP 6.6.1, with our DFT code for the band gap and the permittivities, and pydefect 0.10.1 for the correction", "known_error": "Four deep acceptors' levels were 0.4 to 1.2 eV deeper than measured."}, "notes": ["Charges from +1 to −1 were calculated, in a supercell of 54 atoms whose images lie 9.5 Å apart. There, at one mean-value k-point, away from Γ, VASP relaxed eight defect structures with PBEsol, and then, with r²SCAN+rVV10, the best at each charge that the defect held. A relaxation stops, often at its first step in the second functional, once it is predicted to gain under 4 meV more in the first or 8 meV in the second, and that gain is counted. One that runs out of steps may have up to 50 meV left. The size correction (after Kumagai and Oba) uses a static permittivity of 5.2 to 13.2 by axis.", "Where Ta has a partly filled d or f shell, its levels are less sure, since its structures and spins are r²SCAN's, and a hybrid too can misplace such a shell.", "Only the nearest neighbours are listed, so longer bonds may be left out.", "The remaining notes are on the crystal's structure and ground state.", "A crystal with this formula and space group has been made, but this one began from another, predicted structure, and needn't have the same arrangement of atoms.", "The gap in r²SCAN+rVV10 is typically 20 to 30% too narrow, by our tests."], "caution": "Some of these results are doubtful; see the notes after them.", "structure": {"cell": {"a": 3.173, "c": 12.623}, "sites": [["W", "2b", 0, 0, 0.25], ["S", "4f", "1/3", "2/3", 0.1263]], "relaxed_in": "r²SCAN+rVV10", "starting_structure": "a calculated one from the Open Quantum Materials Database"}, "values": {"host_band_gap_eV": 1.7, "stable_charges": [0, -1], "transition_levels": [{"charges": "0/-1", "above_valence_band_eV": null, "below_conduction_band_eV": null}]}, "ground_state": {"method": "r²SCAN+rVV10", "program": "our DFT code", "energy_above_hull_meV_per_atom": 6, "magnetic_order": "none"}, "notes_on_the_results": {"notes": ["VASP then ran DD-RSH-CAM on three of the defect's structures and on the perfect cell, with the atoms held. Those are the states that were stable in r²SCAN or might become so, and the hybrid hasn't tested any other charge. The valence-band top is the perfect cell's highest level, moved by r²SCAN's step from its k-point to the true top, and the gap of 1.7 eV is DD-RSH-CAM's by our DFT code. These values leave out spin–orbit coupling, which narrows the ground state's gap by 0.06 eV. DD-RSH-CAM's share of exact exchange falls from 100% at short range to 10% at long range, which is the inverse of the crystal's electronic permittivity, and is half way between at 0.3 Å. Where a band edge is made of d levels whose shell isn't full, DD-RSH-CAM's gap can be far too wide: by 1 to 3 eV in the monoxides from MnO to NiO (Liu et al., 2020, J. Phys.: Condens. Matter 32, 015502). In our tests it is 0.7 eV too wide in TiO₂, whose shell is empty, and in LiCoO₂, whose cobalt has no moment, it is 6.5 eV where HSE06 gives 4.2.", "A carrier is widely spread in the hybrid. In so small a cell its exchange with itself and the size correction then make its level too deep, so that isn't settled. In our tests such acceptors came out 0.15 to 0.35 eV deeper than measured.", "As the Fermi level rises through the gap, the defect's charge goes from 0 to −1. (0/−1) isn't settled, and came out 0.31 eV above the valence-band top and 1.39 eV below the conduction-band bottom. No positive state was found to be stable in the gap (though the crossing (+1/0) lies only 0.02 eV inside the valence band).", "Counting from the valence-band top, the study from r²SCAN+rVV10's energies, in HSE06's gap of 1.7 eV, has (0/−1) shallow, about 0.1 eV from the valence-band top by a hydrogen-like model.", "At a charge of 0, with one unpaired electron, it has 6 S at 2.44 Å, where W had 6 S at 2.41 Å. At a charge of −1, it has 6 S at 2.44 Å, where W had 6 S at 2.41 Å.", "At a charge of 0 a carrier has a wide orbital, which in so small a cell gains up to 0.18 eV too much by exchange with itself, so it may be bound that much less.", "The remaining notes are on the crystal's structure and ground state.", "The crystal lies 6 meV per atom above another structure of this formula, a measured one (COD 9012191) in space group P6_3/mmc too but with its atoms arranged differently."]}, "run_times": {"this_property": ["Our DFT code, r²SCAN DFPT permittivity and Born charges with their ground state (6 atoms, 243 k-points, further k-points of its own for the field's response): 26 s on 4 vCPUs (AMD EPYC).", "Our DFT code, RPA@r²SCAN dielectric matrix at one q-point with its ground state (6 atoms, 9 k-points, 988 empty bands, 150 eV screening cutoff): 8 s on 16 vCPUs (AMD EPYC).", "Our DFT code, DD-RSH-CAM single point (6 atoms, 243 k-points): 24 s on 16 vCPUs (AMD EPYC).", "Our DFT code, DD-RSH-CAM's screened stand-in single point with band energies (6 atoms, 243 k-points, bands at 4 k-points): 42 s on 16 vCPUs (AMD EPYC).", "Our DFT code, r²SCAN single point, 2 runs (6 atoms): 3 s (98 k-points) and 4 s (432 k-points) on 4 vCPUs (AMD EPYC).", "Our DFT code, r²SCAN single point with band energies, 4 runs (6 atoms): from 3 s (98 k-points, bands at 14 k-points) to 6 s (243 k-points, bands at 4 k-points) on 4 vCPUs (AMD EPYC), summing to 19 s.", "Our DFT code, HSE06 single point with band energies (6 atoms, 243 k-points, bands at 4 k-points): 52 s on 16 vCPUs (AMD EPYC).", "Our DFT code, r²SCAN DFPT Γ-point phonons, permittivity and Born charges with their ground state (6 atoms, 243 k-points, further k-points of its own for the field's response): 17 s on 16 vCPUs (AMD EPYC).", "pydefect, finite-size charge corrections, 10 runs: 2 to 3 s each on 4 vCPUs, summing to 26 s.", "Its runs, timed or not, include those on the perfect crystal, and the semilocal search for the defect's structures."]}}